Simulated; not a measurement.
{"formula": "Pd5Zn2In", "space_group": "I4/mmm", "property": "optical response and colour of a metal", "method": {"name": "r²SCAN", "program": "dft", "known_error": "In our tests on 21 metals, its reflectance near 633 nm missed the measured one by 4 percentage points in the median, but by 19 to 28 in copper, TiN and AuAl₂, and in an earlier test by 38 in VN."}, "notes": ["The spectrum is that of independent particles, without local fields or spin–orbit coupling. The free electrons' damping isn't calculated, but taken as 0.1 eV. The transitions between bands are smeared by 0.1 eV, and their lifetimes, which would smooth peaks and dips, are left out.", "A reflectance is a flat surface's at normal incidence, and the colour is that of its mirror reflection in daylight. They and ε are means over polarisations. The film is free-standing and has that mean ε, and the sunlight is AM1.5G. The sphere is far smaller than the wavelength, and a value for a range is a mean over photon energy.", "The lowest plasmon is taken as the first energy at which ε₁ rises through zero with an ε₂ under 2, or under 5 if that zero is sharp."], "structure": {"cell": {"a": 4.094, "c": 14.259}, "sites": [["Pd", "2a", 0, 0, 0], ["Pd", "8g", 0, 0.5, 0.1374], ["Zn", "4e", 0, 0, 0.2486], ["In", "2b", 0, 0, 0.5]], "relaxed_in": "r²SCAN", "starting_structure": "a guess, made by putting other elements into another crystal's structure, and relaxing or resizing it with learned potentials"}, "values": {"unscreened_plasma_energy_of_free_electrons_eV": 5.38, "least_unscreened_plasma_energy_over_polarisations_eV": 5.19, "polarisation_of_plasmon_and_onset": "none, as they are those of the mean ε", "lowest_plasmon_eV": null, "interband_onset_eV": null, "reflectance_percent": {"450 nm": 55, "550 nm": 63, "633 nm": 64, "650 nm": 64}, "permittivity_at_633_nm": {"ε1": -9.4, "ε2": 20}, "interband_ε2": {"0.5 eV": 56, "0.75 eV": 35, "1 eV": 28, "1.25 eV": 25, "1.5 eV": 27, "2 eV": 19, "3 eV": 8.9, "5 eV": 5.5}, "plasmonic_quality_−ε1/ε2_at_633_nm": 0.46, "colour_CIELAB": {"L*": 83, "a*": -1, "b*": 7, "C*": 7}, "sunlight_absorbed_by_an_opaque_piece_percent": 35, "daylight_through_a_10_nm_film_percent": 26, "width_of_hyperbolic_range_eV": 0.0, "absorption_of_a_small_sphere_in_water_um2_per_um3": {"400 to 700 nm": 21, "700 to 1350 nm": 4.8}, "mean_interband_ε2_from_800_to_2500_nm": 34}, "ground_state": {"method": "r²SCAN", "program": "dft", "energy_above_hull_meV_per_atom": 0, "magnetic_order": "none"}, "notes_on_the_results": {"notes": ["The free electrons' plasma energy is 5.38 eV (5.2 across c and 5.8 along c). The mean ε₁ first rises through zero at 4.83 eV, but with an ε₂ of 5.6 that is too damped to count as a plasmon. The mean ε has no plasmon up to 24 eV.", "The mean ε₂ of the transitions between bands is already over 1 at 0.3 eV, the lowest energy that is looked at, so no onset is given.", "The absorption of a small sphere of it in water has no strong, clear peak between 0.5 and 5 eV, but rises to 67 μm² per μm³ by 5 eV. The sphere's plasmon needs ε₁ near −3.5 and a small ε₂.", "From 6.62 eV to 7.05 eV, ε₁ is negative for one polarisation and positive for another, and that is the widest of several such stretches. But to count as hyperbolic it has to be larger in size than ε₂ in both, and no such range is 0.05 eV wide. Within that stretch it comes nearest at 6.68 eV, where ε is 0.15 + 3.8i across c and −0.12 + 4.2i along c."]}, "run_times": {"this_property": ["r²SCAN single point with independent-particle optics (8 atoms, 512 k-points, 128 bands, k·p interpolation between the k-points): 92 s on 4 vCPUs (AMD EPYC)."]}}